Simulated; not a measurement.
{"material": "P6₃/mmc Ti₃Al(0001) on R-3m Y₂C(0001)", "family": "joints between two conductors", "design": {"substrate": "Y2C", "film": "Ti3Al", "fit": 1}, "method": "One abrupt interface between two stoichiometric slabs in vacuum, at 0 K, with the film strained to the substrate. Indices are on the axes of each space group's standard setting. Each crystal was relaxed beforehand in r²SCAN+rVV10 in VASP. The learned potential PET-MAD ranked its faces and endings, and with D3 chose the arrangement, and but for magnetic metals and some other magnets set the film's thinning and inner displacements and each slab's far face, which DFT holds as they are. r²SCAN+rVV10 in our DFT code (PAW, 480 eV, dipole correction) relaxed up to 6 Å on each side of the interface, and the same atoms of each slab alone, for up to three pairs of endings. The values are those of the pair with the highest work of separation less the cost of its two cuts, which is the potential's less what the bare slabs gain in DFT.", "check_against_measurements": {"summary": "The works were compared with published values for 30 pairs. The 6 pairs of solid elements, whose values rest on estimated surface energies, were 0.27 J/m² off (root mean square), but the 24 of a metal on a carbide, nitride or boride, mostly measured as liquid drops and then raised by 28% (the median by which the solid metals' calculated surface energies exceed their liquids' measured surface tensions), were 1.3 J/m² too high on average, and their differences hardly beat predicting none (1.15 against 1.26 J/m²). The work functions of 41 faces, nearly all of elements, were 0.31 eV off, and 0.11 eV too low on average. Works between other compounds, and the distance, are unchecked. About a fifth of the library was added after this comparison: most of its magnets, ordered alloys and semimetals, every crystal of over 24 atoms, and those with Pr, Nd or a noble gas.", "properties": {"work of separation": {"bar": "missed, with an error in a change of 1.18 J/m², against a bar of 0.45 and 1.44 for predicting no change", "least_change_taken_as_resolved": "1.45 J/m²"}, "contact potential": {"bar": "missed, with an error in a change of 0.41 eV, against a bar of 0.30 and 0.82 for predicting no change", "least_change_taken_as_resolved": "0.45 eV"}}}, "warnings": ["Nothing tests how far the two crystals would react in time, or whether this interface could be grown. Other faces, endings or oxygen contents can give very different values."], "substrate": {"formula": "Y2C", "space_group": "R-3m", "lattice_lengths_A": [3.61, 3.61, 18.305], "face": "(0001)", "cells_in_the_ending": 1, "outer_planes_before_relaxing": "Y, C at 1.3 Å, Y at 2.7 Å", "on_the_relaxed_bare_face": "each element's outermost atom lies at a depth of 0.0 Å for Y and 1.2 Å for C", "bare_work_function_eV": 4.02}, "film": {"formula": "Ti3Al", "space_group": "P6_3/mmc", "lattice_lengths_A": [5.74, 5.74, 4.624], "face": "(0001)", "cells_in_the_ending": 1, "outer_planes_before_relaxing": "Ti₃Al, Ti₃Al at 2.3 Å", "on_the_relaxed_bare_face": "each element's outermost atom lies at a depth of 0.0 Å for Al and 0.1 Å for Ti", "note": "The lattice lengths are the unstrained crystal's, and the bare levels the strained film's.", "bare_work_function_eV": 4.45}, "fit": "3 cells of Ti₃Al(0001) on 7 of Y₂C(0001), with [01-10] along [41-50], in 79.0 Å² and 102 atoms; the film is strained by −3.9% and −3.9% in the plane and +2.1% along its normal", "values": {"work_of_separation_J_per_m2": 2.95, "shortest_distance_across_A": 2.96, "contact_potential_eV": 0.43}, "standard_errors": {}, "definitions": {"work_of_separation_J_per_m2": "The energy to part the interface into two relaxed slabs, with the film still strained.", "shortest_distance_across_A": "The shortest distance between an atom of the substrate and one of the film.", "contact_potential_eV": "The film's work function less the substrate's, on the bare faces that join."}, "search": ["the learned potential PET-MAD, with D3's dispersion, relaxed 32 placings, and has a work of separation of 2.78 J/m² for this one", "Y₂C ends, before relaxing and in one cell of its face, in Y, C at 1.3 Å, Y at 2.7 Å", "Ti₃Al ends, before relaxing and in one cell of its face, in Ti₃Al, Ti₃Al at 2.3 Å"], "other_endings": [], "bonding": "shortest distance across 2.96 Å (Al–Y, the film's atom first); contacts within 1.17 times their covalent radii and 0.7 Å of both atoms' shortest: Al–Y 8.9 per nm² at 2.96–3.52 Å, Ti–Y 16.5 per nm² at 3.13–3.84 Å", "structure": {"cell_A": [[-1.805, 9.38, 0.0], [-7.22, -6.253, 0.0], [0.0, 0.0, 34.56]], "symbols": "Y C Y Y C Y Y C Y Y C Y Y C Y Y C Y Y C Y Y C Y Y C Y Y C Y Y C Y Y C Y Y C Y Y C Y Ti Ti Ti Al Ti Ti Ti Al Ti Ti Ti Al Ti Ti Ti Al Ti Ti Ti Al Ti Ti Ti Al Ti Ti Ti Al Ti Ti Ti Al Ti Ti Ti Al Ti Ti Ti Al Ti Ti Ti Al Ti Ti Ti Al Ti Ti Ti Al Ti Ti Ti Al Ti Ti Ti Al", "substrate_atoms": 42, "positions_from_the_learned_potential_A": [[-5.4, -1.03, 6.69], [-3.6, -2.07, 7.98], [-5.4, -3.11, 9.37], [-3.63, -2.1, 12.82], [-5.45, -3.14, 14.12], [-5.43, -1.04, 15.5], [-7.2, 2.1, 6.69], [-5.4, 1.06, 7.98], [-7.2, 0.01, 9.37], [-5.44, 1.03, 12.81], [-7.25, 0.0, 14.12], [-7.25, 2.06, 15.51], [-3.59, 2.1, 6.69], [-1.79, 1.06, 7.98], [-3.59, 0.01, 9.37], [-1.82, 1.03, 12.81], [-3.63, -0.02, 14.11], [-3.63, 2.05, 15.5], [-5.4, 5.22, 6.69], [-3.6, 4.18, 7.98], [-5.4, 3.14, 9.37], [-3.63, 4.15, 12.82], [-5.43, 3.1, 14.13], [-5.44, 5.2, 15.51], [-7.2, -4.16, 6.69], [-7.21, 4.18, 7.98], [-9.01, 3.14, 9.37], [-7.24, 4.16, 12.82], [-0.02, -0.0, 14.11], [-7.24, -4.18, 15.51], [-1.79, 5.22, 6.69], [-7.21, -2.07, 7.98], [-1.79, 3.14, 9.37], [-7.24, -2.1, 12.82], [-1.82, 3.11, 14.12], [-1.83, 5.19, 15.51], [-1.79, -1.03, 6.69], [-1.79, 7.31, 7.98], [-3.59, 6.27, 9.37], [-1.83, 7.29, 12.82], [-3.64, 6.24, 14.14], [-1.81, -1.05, 15.51], [-2.94, 1.43, 27.76], [-1.22, -0.55, 27.76], [-3.81, -1.05, 27.76], [-7.47, -4.23, 27.87], [-7.17, -5.77, 25.47], [-1.73, 2.54, 25.47], [-6.28, -3.2, 25.47], [-2.65, -0.05, 25.43], [-2.95, 1.48, 23.1], [-1.18, -0.57, 23.1], [-3.84, -1.08, 23.1], [-7.47, -4.22, 23.1], [-7.16, -5.77, 20.75], [-1.74, 2.54, 20.76], [-6.28, -3.18, 20.75], [-2.65, -0.06, 20.77], [-2.93, 1.43, 18.48], [-1.14, -0.57, 18.5], [-3.8, -1.07, 18.42], [-7.48, -4.22, 18.48], [-4.75, -3.78, 27.76], [-4.83, 3.61, 27.76], [-7.42, 3.12, 27.76], [-3.86, 6.2, 27.87], [-3.56, 4.66, 25.47], [-3.54, -2.67, 25.47], [-2.67, 7.23, 25.47], [-6.26, 4.11, 25.43], [-4.75, -3.73, 23.1], [-4.79, 3.6, 23.1], [-7.45, 3.09, 23.1], [-3.86, 6.2, 23.1], [-3.57, 4.66, 20.71], [-3.53, -2.66, 20.71], [-2.67, 7.21, 20.7], [-6.27, 4.12, 20.77], [-4.78, -3.71, 18.48], [-4.81, 3.62, 18.42], [-7.44, 3.15, 18.47], [-3.85, 6.2, 18.25], [-8.36, 0.39, 27.76], [-6.63, -1.6, 27.76], [-2.0, 4.16, 27.76], [-5.66, 0.98, 27.87], [-5.37, -0.55, 25.47], [-7.15, 1.5, 25.47], [-4.48, 2.01, 25.47], [-8.07, -1.1, 25.43], [-8.36, 0.44, 23.1], [-6.59, -1.61, 23.1], [-2.04, 4.13, 23.1], [-5.66, 0.99, 23.1], [-5.37, -0.54, 20.68], [-7.14, 1.5, 20.69], [-4.48, 2.01, 20.69], [-8.07, -1.1, 20.76], [-8.36, 0.42, 18.42], [-6.66, -1.61, 18.43], [-2.07, 4.1, 18.49], [-5.65, 0.99, 18.22]], "relaxed_positions_A": [[-5.4, -1.03, 6.69], [-3.6, -2.07, 7.98], [-5.4, -3.11, 9.37], [-3.65, -2.09, 12.78], [-5.46, -3.13, 14.09], [-5.45, -1.04, 15.47], [-7.2, 2.1, 6.69], [-5.4, 1.06, 7.98], [-7.2, 0.01, 9.37], [-5.45, 1.04, 12.77], [-7.25, -0.01, 14.08], [-7.26, 2.07, 15.47], [-3.59, 2.1, 6.69], [-1.79, 1.06, 7.98], [-3.59, 0.01, 9.37], [-1.84, 1.04, 12.78], [-3.64, -0.01, 14.07], [-3.65, 2.08, 15.46], [-5.4, 5.22, 6.69], [-3.6, 4.18, 7.98], [-5.4, 3.14, 9.37], [-3.64, 4.17, 12.78], [-5.45, 3.11, 14.08], [-5.46, 5.2, 15.47], [-7.2, -4.16, 6.69], [-7.21, 4.18, 7.98], [-9.01, 3.14, 9.37], [-7.26, 4.17, 12.78], [-0.03, -0.0, 14.08], [-7.25, -4.17, 15.47], [-1.79, 5.22, 6.69], [-7.21, -2.07, 7.98], [-1.79, 3.14, 9.37], [-7.26, -2.08, 12.78], [-1.84, 3.11, 14.09], [-1.84, 5.21, 15.48], [-1.79, -1.03, 6.69], [-1.79, 7.31, 7.98], [-3.59, 6.27, 9.37], [-1.84, 7.3, 12.78], [-3.65, 6.25, 14.11], [-1.85, -1.04, 15.47], [-2.92, 1.43, 27.74], [-1.2, -0.55, 27.74], [-3.79, -1.05, 27.74], [-7.45, -4.22, 27.85], [-7.15, -5.76, 25.45], [-1.71, 2.55, 25.45], [-6.26, -3.19, 25.45], [-2.64, -0.05, 25.41], [-2.93, 1.48, 23.08], [-1.16, -0.57, 23.07], [-3.82, -1.07, 23.08], [-7.45, -4.22, 23.07], [-7.14, -5.76, 20.73], [-1.72, 2.53, 20.74], [-6.28, -3.18, 20.72], [-2.63, -0.06, 20.75], [-2.9, 1.43, 18.46], [-1.11, -0.56, 18.47], [-3.78, -1.08, 18.42], [-7.47, -4.22, 18.42], [-4.73, -3.78, 27.74], [-4.81, 3.62, 27.74], [-7.4, 3.12, 27.74], [-3.84, 6.2, 27.85], [-3.54, 4.66, 25.45], [-3.52, -2.66, 25.45], [-2.65, 7.23, 25.45], [-6.25, 4.12, 25.41], [-4.73, -3.73, 23.08], [-4.77, 3.6, 23.07], [-7.44, 3.09, 23.08], [-3.84, 6.2, 23.07], [-3.56, 4.67, 20.67], [-3.49, -2.66, 20.69], [-2.66, 7.2, 20.67], [-6.25, 4.13, 20.74], [-4.78, -3.67, 18.45], [-4.81, 3.63, 18.4], [-7.41, 3.16, 18.45], [-3.83, 6.2, 18.14], [-8.34, 0.39, 27.74], [-6.62, -1.6, 27.74], [-1.98, 4.16, 27.74], [-5.65, 0.99, 27.85], [-5.35, -0.55, 25.45], [-7.13, 1.5, 25.45], [-4.46, 2.02, 25.45], [-8.05, -1.1, 25.41], [-8.34, 0.44, 23.08], [-6.58, -1.61, 23.07], [-2.02, 4.14, 23.08], [-5.65, 0.99, 23.07], [-5.36, -0.54, 20.66], [-7.11, 1.5, 20.68], [-4.47, 2.0, 20.67], [-8.06, -1.1, 20.74], [-8.34, 0.42, 18.41], [-6.66, -1.61, 18.42], [-2.05, 4.09, 18.46], [-5.64, 0.99, 18.16]], "largest_force_eV_per_A": 0.02}, "run_times": ["structure search with the learned potential PET-MAD and D3 (102 atoms): 92 s on 16 vCPUs (Intel Xeon).", "r²SCAN+rVV10 relaxation of a slab in our DFT code, 2 runs (42 to 102 atoms): 197 to 913 s each on 16 vCPUs (Intel Xeon).", "r²SCAN+rVV10 single point of a slab in our DFT code, 2 runs (42 to 102 atoms): 65 to 505 s each on 16 vCPUs (AMD EPYC).", "r²SCAN+rVV10 relaxation of a slab in our DFT code (60 atoms): 75 s on 16 vCPUs (AMD EPYC).", "r²SCAN+rVV10 single point of a slab in our DFT code (60 atoms): 58 s on 16 vCPUs (AMD EPYC)."]}